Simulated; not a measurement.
{"title": "A matched pair for the selective deposition of ZrO₂: ZrCp(NMe₂)₃, with no inhibitor, on W(110) and on HfO₂", "precursor": "ZrCp(NMe₂)₃ [(cyclopentadienyl)tris(dimethylamido)zirconium]", "series": ["Selective deposition: each precursor, with no inhibitor, on two surfaces. The first is bare W(110), and the second is amorphous HfO₂ with 6.7 OH per nm²"], "method": "Plane-wave PAW DFT, on periodic slabs. Learned potentials quenched any glass and proposed the poses and paths, and r²SCAN+rVV10 refined the lowest, so it gives the structures, bond lengths and charges. The other functionals' energies are single points on those structures, with hybrids only where the slab has a gap. A lower pose or path may exist, and only a few sorts of first reaction were searched.", "known_errors": "Such calculations failed our test of whether they predict a measured selectivity. A kinetic rule, which we fixed beforehand, turned their energies into a call of growth on one surface, on the other, or with no selectivity. It was right for 22 of 50 published cases (44%), where always saying “no selectivity” is right for 25. Of the 25 selective cases it got 6 and had 3 backwards, and it called 9 of the other 25 selective. Where all the functionals agreed it was right for 19 of 38. On 24 further cases it got 11, as does that same guess. This tests the slabs, the energies and that rule together, and says nothing of any one energy's accuracy. The simpler comparisons of rates that are given here weren't tested themselves, and neither they nor the methods' agreement should be read as a forecast of whether or where a film grows. Each surface is one small, ideal patch, which is taken to stay as it is. A rate is that of the most reactive site that was found, however scarce, so a face with few such sites can seem as reactive as one with many. Steps, grain boundaries, dirt, later reactions, the precursor's decomposition in the gas and the growth of nuclei are left out, so a ratio of first steps' rates isn't a film's selectivity. This method's transition states missed our check against measurements: r²SCAN+rVV10 put 18 of 19, mostly of small molecules on silicon and metals, lower against the gas than experiments do, and was off by 0.38 eV on average (76% of their mean size, or 3.7 decades in a rate at 250 °C), and rev-vdW-DF2 by 0.30 eV (59%). A second check judged r²SCAN+rVV10's mean errors by pass marks that we fixed beforehand. Its measurements are mostly of small molecules, and its desorptions mostly of weakly bound ones, near 200 K. The 55 free-energy barriers to desorption from metals were 22% off, mostly too high, which passes, but is no better than guessing one value for all (rev-vdW-DF2 was 30% off, mostly too low, and misses). Without Au and Ag r²SCAN+rVV10's error is 32%, which would miss. The 31 on bare oxides and graphite were 18% off, which passes (rev-vdW-DF2 was 29% off, and misses). The 20 prefactors of desorption were 1.5 decades off, mostly too high, which only just passes, but is no better than guessing one value for all. The 16 free-energy barriers to a first reaction on metals were 26% off, mostly too low, which misses (rev-vdW-DF2 was 26% off, mostly too low, and misses). The 14 free-energy barriers to a layer's decomposition on metals were 51% off, mostly too high, which misses, and is no better than guessing one value for all (rev-vdW-DF2 was 50% off, and misses). The worst was four times too high, in a perfect layer that left its fragments no free site, and 3 more layers gave no value. The 10 chances that a precursor reacts at a collision were 4.2 decades off, too high in 8, which misses, and is no better than guessing one value for all (rev-vdW-DF2 was 4.0 decades off, too high in 8, and misses). About half of those references are our estimates from the dose that saturates a face, whereas the calculation is for its best site. The 12 chances that H₂ or CH₄ reacts at a collision with a metal were 1.6 decades off, too high in 12, which passes (rev-vdW-DF2 was 1.0 decades off, too high in 10, and passes). The 43 full layers' densities were 27% off, which misses. On metals the outcome was right for 42 of 43 molecules that react on heating, and 18 of 27 that leave whole, which misses. Another 5 of its slowest cases hadn't ended. No rate was checked for a precursor of Mo, Ru or Hf, on a native oxide, or for any precursor on a layer.", "definitions": "Energies are electronic ones, in eV, with no zero-point term. A binding energy, a top and a reaction energy count from the surface and the molecule apart, and are negative where they lie lower. A reaction's top is its highest saddle, or what stands in for one, and its products may lie higher still. Its barrier is that top above the whole molecule's bound state, as it's given. No barrier was searched between that state and the gas or a path's start, so the desorption barrier is taken as the binding's size. A reaction's values are those of the site where its path was followed, and its product may lie lower at another. A table of the fastest reaction's rates takes each method's own fastest at each temperature. A star marks what is bound to the surface, and ·H a molecule or ligand that has taken up a hydrogen.", "rates": {"about": "Rates are by transition-state theory, from each named method's energies on r²SCAN+rVV10's structures, with a value for each temperature. The spread is the range of the methods' logarithms. rev-vdW-DF2 and optB88-vdW are close kin, so their agreement shows little. Gases are ideal, with their translation, rigid rotation, symmetry number and spin. Calculated vibrations are r²SCAN+rVV10's harmonic ones, of the whole molecule and of the surface's light atoms that it engages. A small imaginary one counts as real, and any under 50 cm⁻¹ is raised to that. Estimated vibrations come from a rule of ours, which turns a gas's rigid motions into soft vibrations and is fitted to calculated ones, so their prefactors are only typical ones. On 919 calculated states, most of them outside that fit, it misses the free energy's thermal part by 12% on average (about 13-fold in a rate at 280 °C), and by far more with bulky ligands, so it's shifted to match a like calculated state where there is one. Every site is taken to cover 0.2 nm², to match the calculated one, to ignore its neighbours and to trap each molecule that strikes it while it's empty. Desorption follows from that by detailed balance. “At once” marks a constant over kT/h, about 10¹³ s⁻¹, where this theory fails and no spread is given. A reaction's rate is how fast an unreacted site is converted for good, if that were its only reaction. A product can fall back until its by-product leaves, or until a further step uses it up, which is assumed to take a second. Only the time that a site spends unreacted is counted, so a rate can exceed that step's. An H atom that splits off an arriving molecule on a metal is assumed not to return. The rate includes the wait for a molecule, so it can't exceed the collisions, and methods that all reach that limit may still differ on the barrier. Tunnelling, other conformers and a weakly bound molecule's free gliding are left out, so the spread isn't the whole error. These are single steps on an ideal face, and not rates of growth.", "celsius": [150, 250, 350], "pressures_Pa": {"precursor": 10}}, "surfaces": {"W(110)": {"is": "bare W(110)", "work_function_eV": {"r²SCAN+rVV10": 4.99}}, "HfO₂": {"is": "amorphous HfO₂ with 6.7 OH per nm²", "note": "This is one patch of 1.2 nm² of one glass, whose sites differ from each other and from other patches'.", "slab's_band_edges_from_the_vacuum_eV": {"r²SCAN+rVV10": {"highest_filled": -5.69, "lowest_empty": -1.4}, "HSE06-D3(BJ)": {"highest_filled": -6.39, "lowest_empty": -1.07}}}}, "precursor_on_the_clean_surfaces": {"W(110)": {"cell": "1.13 nm², 64 atoms before the gas, 3×3 k-points and 510 eV", "doubts": ["Some of these results are doubtful; see the notes after them."], "whole_molecule": {"held_by": "8 bonds between its C and the face's W, 3 bonds between its Zr and the face's W and 2 bonds between its N and the face's W", "shortest_distances_Å": {"its C to the face's W": 2.13, "its Zr to the face's W": 2.98, "its N to the face's W": 2.3}, "its_most_stretched_bond": "Zr–C, by 87%", "bader_charge_of_the_bound_molecule_e": -1.33, "binding_energy_eV": {"r²SCAN+rVV10": -4.31, "rev-vdW-DF2": -3.67, "optB88-vdW": -3.39, "spread": "0.92 eV (21%)"}, "vibrations": "calculated", "desorption": {"log10_prefactor_per_second_at_250_C": 21.9, "log10_rate_constant_per_second": {"r²SCAN+rVV10": [-30.4, -20.4, -13.6], "rev-vdW-DF2": [-22.8, -14.2, -8.4], "optB88-vdW": [-19.4, -11.5, -6.2], "spread": [11.0, 8.9, 7.4]}}}, "fastest_reaction_by_r²SCAN+rVV10_at_250_C": {"equation": "ZrCp(NMe₂)₃ → C₁₁H₂₂N₃Zr* + H*, by C–H scission", "doubts": ["Some of these results are doubtful; see the notes after them."], "sort": "scission of one of its C–H bonds", "lengths_at_its_top_Å": {"C–H, parting": 1.46}, "bader_charge_of_the_gas's_atoms_at_its_end_e": -1.33, "reaction_energy_eV": {"r²SCAN+rVV10": -4.64, "rev-vdW-DF2": -3.97, "optB88-vdW": -3.82, "spread": "0.82 eV (18%)"}, "vibrations": "calculated", "log10_prefactor_per_second_at_250_C": 10.9, "notes_on_the_results": {"doubts": ["By r²SCAN+rVV10 at 250 °C its H could return within a second, so its rate holds only if that H is carried off.", "On its path the molecule comes near its periodic image, so the values include that contact."]}}, "other_reactions": [{"equation": "ZrCp(NMe₂)₃ → Zr(C₅H₅)(NMe₂)₂* + NMe₂*", "doubts": ["Some of these results are doubtful; see the notes after them."], "r²SCAN+rVV10": {"reaction_energy_eV": -4.48}, "notes_on_the_results": {"doubts": ["At 250 °C its product mostly falls back.", "On its path the molecule comes near its periodic image, so the values include that contact.", "Its reaction energy is that of a lower form of the product, to which no way was calculated."]}}], "notes_on_the_results": {"doubts": ["The bound molecule comes within 2.4 Å of its periodic image, so its energy includes that contact.", "The bound molecule has a bond far longer than in the gas (Zr–C, by 87%), so it's only loosely called whole. Its binding, and the barriers that count from it, are those of a molecule that has already opened or partly come apart."]}}, "HfO₂": {"cell": "1.19 nm², 105 atoms before the gas, 1×1 k-points and 540 eV", "doubts": ["Some of these results are doubtful; see the notes after them."], "whole_molecule": {"held_by": "1 bond between its Zr and the face's O and 1 bond between its N and the face's Hf", "shortest_distances_Å": {"its Zr to the face's O": 2.15, "its N to the face's Hf": 2.33}, "its_most_stretched_bond": "Zr–N, by 14%", "bader_charge_of_the_bound_molecule_e": 0.03, "binding_energy_eV": {"r²SCAN+rVV10": -1.78, "rev-vdW-DF2": -1.45, "optB88-vdW": -1.75, "HSE06-D3(BJ)": -1.75, "ωB97M-V": -1.88, "spread": "0.43 eV (24%)"}, "vibrations": "calculated", "desorption": {"log10_prefactor_per_second_at_250_C": 22.4, "log10_rate_constant_per_second": {"r²SCAN+rVV10": [2.6, 6.4, 9.0], "rev-vdW-DF2": [6.6, 9.6, 11.6], "optB88-vdW": [2.9, 6.6, 9.2], "HSE06-D3(BJ)": [2.9, 6.6, 9.2], "ωB97M-V": [1.3, 5.4, 8.1], "spread": [5.3, 4.2, 3.5]}}}, "fastest_reaction_by_r²SCAN+rVV10_at_250_C": {"equation": "O–H* + ZrCp(NMe₂)₃ → O–Zr(C₅H₅)(NMe₂)₂* + HNMe₂", "doubts": ["Some of these results are doubtful; see the notes after them."], "sort": "exchange of its NMe₂ with the face's O–H", "reaction_energy_with_the_by_product_in_the_gas_eV": {"r²SCAN+rVV10": -1.15, "rev-vdW-DF2": -0.89, "optB88-vdW": -1.12, "HSE06-D3(BJ)": -1.24, "ωB97M-V": -1.19, "spread": "0.35 eV (30%)"}, "the_same_with_the_product_settled_to_a_lower_form_which_the_rates_do_not_use_eV": {"r²SCAN+rVV10": -2.0, "rev-vdW-DF2": -1.61, "optB88-vdW": -1.89, "HSE06-D3(BJ)": -2.1, "ωB97M-V": -2.15, "spread": "0.54 eV (27%)"}, "vibrations": "calculated", "notes_on_the_results": {"doubts": ["No barrier was found on the path to its product, so its rate is an upper limit."]}}, "other_reactions": [{"equation": "ZrCp(NMe₂)₃ → Zr(C₅H₅)(NMe₂)₂* + NMe₂*", "doubts": ["Some of these results are doubtful; see the notes after them."], "r²SCAN+rVV10": {"reaction_energy_eV": -0.51}, "notes_on_the_results": {"doubts": ["At 250 °C its product mostly falls back.", "Another proposed path, which might be lower, came to nothing in DFT.", "Its saddle is very loose, or another motion's."]}}], "notes_on_the_results": {"doubts": ["The face has rearranged under the bound molecule, in that 1 of its Hf–O bonds parted. The binding includes that, and no barrier to it was searched for."]}}}, "comparison": {"about": "These are calculated steps on ideal slabs, and no forecast of whether or where a film grows, even where the methods agree. A rule that we built on such steps called 22 of 50 published cases of selective deposition rightly (44%), where always saying “no selectivity” gets 25. What follows comes from the same states as the rates above. The precursor's uptake is how often an empty site gains it for at least a second. Where the bound molecule stays that long, every collision is assumed to count, less any that a calculated saddle before that state turns back. Otherwise it's the collisions times the chance of its likeliest reaction that leaves its central atom there. It has a range where a product can fall back or carry that atom off, or where the whole molecule, if it ignored its neighbours, would fill most sites but leaves within a second, as the further step that uses that state up takes a second or no time. Where r²SCAN+rVV10 has a by-product leave within that second, its calculated exit is the further step, and gives no range.", "log10_of_the_precursor's_uptake_on_W(110)_over_that_on_HfO₂": {"r²SCAN+rVV10": [0.0, 0.0, 0.0], "rev-vdW-DF2": [0.0, 0.0, 0.1], "optB88-vdW": [0.0, 0.0, 0.0], "spread": [0.0, 0.0, 0.1]}, "at_250_C": "By r²SCAN+rVV10, on W(110) the precursor binds by 4.3 eV and stays, and is assumed to be taken up at every collision, which is an upper limit, as any barrier on its way in is left out. On W(110) its bound state already has a bond far longer than in the gas, and so is partly reacted. On HfO₂ the precursor is taken up by reacting (O–H* + ZrCp(NMe₂)₃ → O–Zr(C₅H₅)(NMe₂)₂* + HNMe₂), at about 10^4 s⁻¹. On HfO₂ DFT didn't search for a barrier on the way to that path's start, so the rate may be too high. Its calculated uptake is within tenfold on the two by all 3 methods. It's over 1 s⁻¹ on both by all 3 methods."}, "run_times": {"about": "Measured hours of all the calculations that this pair draws on, most of which other records share. A card is a GPU.", "programs": ["dft", "dft", "PET-MAD-S 1.6.0", "simple-dftd3 1.7"], "r²SCAN+rVV10": {"core_hours": 838.57}, "rev-vdW-DF2": {"core_hours": 27.84}, "optB88-vdW": {"core_hours": 36.65}, "HSE06-D3(BJ)": {"core_hours": 37.1, "card_hours": 0.01}, "ωB97M-V": {"core_hours": 115.66, "card_hours": 0.01}, "searches, and other runs": {"core_hours": 271.12, "card_hours": 0.18}}}